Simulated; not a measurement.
{"formula": "HfGe2O6", "space_group": "C2/c", "property": "band gap under pressure", "method": {"name": "r²SCAN, from cells of slightly less and more volume with the shape and atoms relaxed, at 0 K", "program": "dft", "known_error": "In our tests of r²SCAN on nine mostly stiff crystals without moments, the gap's dE/d ln V was on average 1.0 eV from the measured one and its dE/dP 7 meV per GPa, though a soft crystal's error per GPa can be many times that."}, "notes": ["The slopes leave out spin–orbit coupling, which can change them.", "The remaining notes are on the crystal's structure and ground state.", "The gap in r²SCAN is typically 20 to 30% too narrow, by our tests."], "values": {"gap_slope_with_pressure_meV_per_GPa": 39.4, "gap_slope_with_log_volume_eV": -3.53, "least_direct_gap_slope_with_log_volume_eV": -4.55, "hydrostatic_bulk_modulus_GPa": 89.6}, "structure": {"cell": {"a": 10.187, "b": 9.296, "c": 5.649, "beta": 109.46}, "sites": [["Hf", "4e", 0, 0.107, 0.25], ["Ge", "8f", 0.2012, 0.417, 0.2505], ["O", "8f", 0.1147, 0.0627, 0.6298], ["O", "8f", 0.134, 0.4913, 0.953], ["O", "8f", 0.1456, 0.2405, 0.2303]], "relaxed_in": "r²SCAN", "starting_structure": "a calculated one from the Alexandria database"}, "ground_state": {"method": "r²SCAN", "program": "dft", "energy_above_hull_meV_per_atom": 63, "band_gap_eV": 4.75, "band_gap_with_spin_orbit_eV": 4.75, "magnetic_order": "none"}, "notes_on_the_results": {"notes": ["With 2% less and more volume (steps of 0.02 in ln V), and the shape and atoms relaxed, the pressure changes by +1.83 and −1.75 GPa, which is a bulk modulus of 89.6 GPa. Each 1% of volume changes a by 0.38%, b by 0.26% and c by 0.35%, and the angles too.", "The r²SCAN gap changes by +67 meV when squeezed and by −74 meV when stretched, so dE/d ln V is −3.53 eV and dE/dP is 39.4 meV per GPa.", "The least direct gap changes by +91 meV when squeezed and by −91 meV when stretched, so its dE/d ln V is −4.55 eV and its dE/dP is 50.8 meV per GPa."]}, "run_times": {"this_property": ["r²SCAN relaxation in a fixed cell, 9 runs (18 atoms, 168 k-points): from 14 s (5 steps) to 30 s (7 steps) on 16 vCPUs (AMD EPYC), summing to 3.2 min.", "r²SCAN single point with band energies, 3 runs (18 atoms, 36 k-points, bands at 60 k-points): 7 to 9 s each on 16 vCPUs (AMD EPYC), summing to 23 s.", "Together these used 58 vCPU-minutes."]}}